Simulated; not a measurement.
{"formula": "Ag2Al2TeS3", "space_group": "C2", "property": "electric field gradients and quadrupole couplings", "method": {"name": "r²SCAN", "program": "dft", "known_error": "In our tests on 74 crystals, 83 quadrupole couplings of various elements lay typically 10% from the measured ones, and within 25% four times in five, though small ones can be far off."}, "notes": ["The gradients are for atoms at rest. Vzz is the tensor's principal value of largest size. A coupling is the size of eQVzz/h, for the isotope's tabulated quadrupole moment Q (Stone, IAEA, INDC(NDS)-0833, 2021). A site's number counts its element's sites in the structure's order.", "Spin–orbit coupling is left out, which can move the gradients at and beside Te. In our tests it moved some heavy elements' by next to nothing, and Bi's in Bi₂Se₃ by over half.", "The remaining notes are on the crystal's structure and ground state.", "r²SCAN puts Cu's and Ag's filled d levels too high, so such a compound's gap is typically 0.6 to 1.1 eV too narrow, and can close."], "caution": "Some of these results are doubtful; see the notes after them.", "values": {"sites": {"Ag": {"Vzz_1e21_V_per_m2": 4.67, "asymmetry": 0.38}, "Al": {"Vzz_1e21_V_per_m2": 0.57, "asymmetry": 0.09, "Vzz_axis": "at 68° to its shortest bond (to S)", "isotope": "27Al", "quadrupole_coupling_size_MHz": 2.01, "highest_NQR_line_MHz": 0.601}, "Te": {"Vzz_1e21_V_per_m2": 16.1, "asymmetry": 0.98}, "S1": {"Vzz_1e21_V_per_m2": 4.29, "asymmetry": 0.29, "isotope": "33S", "quadrupole_coupling_size_MHz": 7.19, "highest_NQR_line_MHz": 3.65}, "S2": {"Vzz_1e21_V_per_m2": -6.1, "asymmetry": 0.53, "isotope": "33S", "quadrupole_coupling_size_MHz": 10.2, "highest_NQR_line_MHz": 5.35}}}, "structure": {"cell": {"a": 12.043, "b": 5.796, "c": 6.028, "beta": 117.45}, "sites": [["Ag", "4c", 0.1412, 0, 0.8708], ["Al", "4c", 0.1313, 0.544, 0.3967], ["Te", "2a", 0, 0.3008, 0], ["S", "2b", 0, 0.7446, 0.5], ["S", "4c", 0.2496, 0.2874, 0.6989]], "relaxed_in": "r²SCAN", "starting_structure": "a calculated one from the Open Quantum Materials Database"}, "ground_state": {"method": "r²SCAN", "program": "dft", "energy_above_hull_meV_per_atom": 49, "magnetic_order": "none"}, "notes_on_the_results": {"notes": ["Among the atoms of Al, Vzz lies along 2 different directions.", "By Löwdin's projections, Al's p orbital along the axis of Vzz holds 0.58 electrons, and the two across it 0.54 each on average. These counts move charge from anions to cations, so they compare only between sites with like neighbours, and to about 0.03 electron. In our tests an imbalance of under 0.2 electron followed the gradient poorly.", "Where the asymmetry is near 1, Vzz's sign and axis say little."]}, "run_times": {"this_property": ["r²SCAN single point with electric field gradients (8 atoms, 200 k-points): 12 s on 4 vCPUs (AMD EPYC).", "r²SCAN single point (8 atoms, 200 k-points): 18 s on 4 vCPUs (AMD EPYC).", "Together these used 2.0 vCPU-minutes."]}}